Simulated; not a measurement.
{"formula": "Pr2Co2Al", "space_group": "Immm", "property": "magnetic ground state among collinear orders", "method": {"name": "r²SCAN", "program": "our DFT code", "known_error": "On metals of V to Ni other than oxides and halides in our tests, it told rightly whether a magnet has a net moment or is an antiferromagnet in 82 of 96, made strong magnets' net moments 14% too large on average, and gave moments to 13 of 22 that have no magnetic order. Its competing phases and elements may have used one too. Put on one zero, their energies agreed within 0.13 meV per atom in nine of ten, but about one magnetic run in fifty ended in another state."}, "notes": ["The moments are spins alone, and a site's is that within a sphere whose radius is about 0.4 of its atom's shortest bond.", "Moments that are too large can reverse the polarisation's sign, as they do in iron.", "Pr is calculated as trivalent, with its 4f electrons held in the core, so their moment and levels are left out. Its PAW file is pslibrary's, regenerated with an added f projector that was set by agreement with VASP.", "r²SCAN puts the magnetic metals Cr, Fe and Co too low in energy beside many of their compounds, so one that has been made can seem unstable, most of all where that element is among its competing phases.", "In our tests r²SCAN made most magnetic metals' net moments too large, a few by over half. A weak moment can be several times too large, and even a large one may not be real."], "caution": "Some of these results are doubtful; see the notes after them.", "values": {"magnetic_order_without_4f_moments": "ferromagnetic", "kind_of_order_is_decided_in_this_method": true, "net_moment_without_4f_moments_μB_per_formula_unit": 2.36, "magnetisation_without_4f_moments_T": 0.26, "site_moments_without_4f_moments_μB": {"Pr": -0.1, "Co": 1.53}, "spin_polarisation_at_fermi_level_percent_without_4f_moments": -5, "list_of_orders": [{"order": "parallel spins", "energy_meV_per_magnetic_atom": 0}, {"order": "spins opposed in none of the Co–Co pairs at 2.42 Å, none at 2.74 Å, none at 4.30 Å and all at 5.20 Å", "energy_meV_per_magnetic_atom": 26}, {"order": "spins opposed in none of the Co–Co pairs at 2.42 Å, none at 2.74 Å, all at 4.30 Å and half at 5.20 Å", "energy_meV_per_magnetic_atom": 40}, {"order": "spins opposed in none of the Co–Co pairs at 2.42 Å, all at 2.74 Å, all at 4.30 Å and half at 5.20 Å", "energy_meV_per_magnetic_atom": 42}, {"order": "spins opposed in all of the Co–Co pairs at 2.42 Å, none at 2.74 Å, all at 4.30 Å and half at 5.20 Å", "energy_meV_per_magnetic_atom": 152}]}, "structure": {"cell": {"a": 4.304, "b": 5.159, "c": 9.452}, "sites": [["Pr", "4i", 0, 0, 0.3082], ["Co", "4g", 0, 0.2659, 0], ["Al", "2b", 0, 0.5, 0.5]], "relaxed_in": "r²SCAN", "starting_structure": "a measured one from the Crystallography Open Database"}, "ground_state": {"method": "r²SCAN", "program": "our DFT code", "energy_above_hull_meV_per_atom": 99}, "notes_on_the_results": {"notes": ["By their coarse meshes of k-points, the list's energies can be several meV off.", "The polarisation is averaged over about 0.1 eV, and is negative since it favours the minority spin.", "Its cell's c ends 8% longer than in the measured structure from which it began, which is beyond the usual error.", "This is the lowest state found from 16 collinear starts. The list's distances and energies, per Co, are from rougher runs with fewer k-points, on the structure relaxed from parallel spins. With the two compared states relaxed and with the full k-points, the best other state of short period lies 21 meV per Co higher. An order that turns over less often, as with two layers up and two down, lies closer to parallel spins, at +9.0 meV per Co with the full k-points, but isn't counted as the best other state. The list leaves out further states, from +58 up."]}}